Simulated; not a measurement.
{"formula": "Bi2O2(SeO3)", "space_group": "Aem2", "property": "Seebeck coefficient against doping and temperature", "of": {"carriers": "holes"}, "method": {"name": "Boltzmann equation at a constant relaxation time, on HSE06's bands with spin–orbit coupling, as our own script fitted them to its levels and r²SCAN's", "program": "The DFT code and BoltzTraP2 26.3.1", "known_error": "In our only tests with gaps over 1 eV in r²SCAN, on three oxides and TiCoSb, whose gaps reach 2.2 eV, it fell short of all 14 measured coefficients, typically by a third. Our checks add no k-points between the lines that a note describes, so a value can occasionally be off by several times what they show, above all where many bands cross near an edge, as in a supercell."}, "notes": ["Each mass is that of one parabolic band with as many holes and the same conductivity or Seebeck coefficient.", "The values without an axis are for grains of all orientations side by side.", "While one sign of carrier conducts, the coefficient depends on how the relaxation time changes with energy, and not on its length. The second set of values has scattering in proportion to the density of states, which in doped crystals missed measurements by more, nearly always falling short, and sometimes had the wrong sign.", "The highest power factor is sought among the dopings of 10¹⁷ to 10²¹ per cm³ that give the coefficient the carriers' own sign, and leave the Fermi level within 0.5 eV of the gap.", "Doping only moves the Fermi level in the static crystal's bands, which is crude at 10²¹ per cm³. Phonon drag and polarons are left out, and whether the crystal can be so doped or so heated isn't calculated.", "The remaining notes are on the crystal's structure and ground state.", "Without spin–orbit coupling, a wide gap in r²SCAN+rVV10 of an oxide of Bi is typically within about 10% of the measured edge of absorption.", "With spin–orbit coupling a gap in r²SCAN+rVV10 is usually too narrow, so it needn't be nearer the real one than the gap without."], "caution": "The crystal's structure or ground state is in some doubt; see the notes after the results.", "values": {"net_doping_per_cm3": [1e+18, 1e+19, 1e+20, 1e+21], "seebeck_coefficient_microvolt_per_K": {"300 K": [611, 413, 217, 48], "600 K": [678, 479, 282, 93], "900 K": [720, 522, 324, 133]}, "seebeck_coefficient_with_scattering_by_density_of_states_microvolt_per_K": {"300 K": [576, 378, 182, 10], "600 K": [638, 440, 242, 50], "900 K": [680, 481, 283, 87]}, "seebeck_coefficient_by_axis_microvolt_per_K": {"a": {"300 K": [591, 393, 195, -8], "600 K": [643, 444, 246, 46], "900 K": [688, 490, 292, 104]}, "b": {"300 K": [614, 416, 221, 51], "600 K": [679, 481, 283, 90], "900 K": [717, 519, 321, 125]}, "c": {"300 K": [661, 463, 267, 96], "600 K": [730, 532, 334, 136], "900 K": [762, 563, 365, 166]}}, "conductivity_over_relaxation_time_1e18_per_ohm_m_s": {"300 K": [0.013, 0.13, 1.3, 8.8], "600 K": [0.0096, 0.096, 0.93, 6.7], "900 K": [0.0068, 0.067, 0.66, 5.1]}, "conductivity_over_relaxation_time_by_axis_1e18_per_ohm_m_s": {"a": {"300 K": [0.017, 0.17, 1.6, 6.7], "600 K": [0.0096, 0.096, 0.9, 4.7], "900 K": [0.0057, 0.057, 0.55, 3.5]}, "b": {"300 K": [0.018, 0.18, 1.8, 13], "600 K": [0.013, 0.13, 1.3, 9.5], "900 K": [0.0093, 0.093, 0.91, 7.0]}, "c": {"300 K": [0.0054, 0.054, 0.57, 7.0], "600 K": [0.006, 0.06, 0.6, 5.9], "900 K": [0.0052, 0.052, 0.52, 4.8]}}, "fermi_level_below_the_valence_band_top_eV": {"300 K": [-0.13, -0.07, 0.0, 0.11], "600 K": [-0.31, -0.19, -0.07, 0.09], "900 K": [-0.52, -0.34, -0.16, 0.05]}, "conductivity_mass_in_electron_masses": {"300 K": [2.1, 2.1, 2.2, 3.2], "600 K": [2.9, 2.9, 3.0, 4.2], "900 K": [4.2, 4.2, 4.3, 5.5]}, "seebeck_mass_in_electron_masses": {"300 K": [2.5, 2.5, 2.4, 1.6], "600 K": [2.1, 2.1, 2.0, 1.7], "900 K": [1.9, 1.9, 1.9, 1.7]}, "highest_power_factor_over_relaxation_time_1e10_W_per_m_K2_s": {"300 K": 6.6, "600 K": 9.3, "900 K": 10}, "doping_at_that_power_factor_per_cm3": {"300 K": 2e+20, "600 K": 3e+20, "900 K": 5e+20}, "seebeck_coefficient_at_that_power_factor_microvolt_per_K": {"300 K": 171, "600 K": 188, "900 K": 192}, "gap_of_these_bands_eV": 3.68}, "structure": {"cell": {"a": 11.324, "b": 16.244, "c": 5.475}, "sites": [["Bi", "4c", 0.1193, 0.25, 0], ["Bi", "4c", 0.379, 0.25, 0.4682], ["Bi", "8d", 0.1113, 0.0851, 0.4653], ["Se", "8d", 0.3599, 0.0852, 0.9533], ["O", "4a", 0, 0, 0.2499], ["O", "4c", 0.2045, 0.25, 0.3635], ["O", "8d", 0.0109, 0.1625, 0.1958], ["O", "8d", 0.2301, 0.0548, 0.0796], ["O", "8d", 0.3029, 0.1565, 0.7525], ["O", "8d", 0.4221, 0.1452, 0.1732]], "relaxed_in": "r²SCAN+rVV10", "starting_structure": "a measured one from the Crystallography Open Database"}, "ground_state": {"method": "r²SCAN+rVV10", "program": "dft", "energy_above_hull_meV_per_atom": 0, "magnetic_order": "none"}, "notes_on_the_results": {"notes": ["The bands are r²SCAN's, corrected by a fit to HSE06's own levels at 34 k-points. Near the edges the fit misses a point that is left out of it by about 4 meV, on average.", "The bands have a gap of 3.68 eV, against a gap of 3.00 eV in r²SCAN with spin–orbit coupling.", "Within 0.3 eV of their top, the valence bands have maxima at the zone-boundary point k = (0.5, 1, 0) (one valley), at the zone-boundary point k = (0, 1, 0) (one valley, 0.23 eV lower) and at the zone-boundary point k = (0.5, 0.5, 0.5) (2 valleys, with one spin, 0.28 eV lower). Here k is in the reciprocal axes of the conventional cell. Valleys with a barrier of under 15 meV between them count as one. Where the coupling parts the spins, a valley that is named for a point may lie beside it. Where two bands cross, the interpolation can make the crossing look like a valley.", "The sums count the calculated bands' states within 1.2 eV of the band edges, with BoltzTraP2's limit on the Fermi function's argument (fd._FD_XMAX) set to 60. For the second set, our script finds the mean squared velocity at each energy in bins of 0.005 meV, on up to eight randomly shifted k-meshes.", "BoltzTraP2 interpolated the bands from 648 k-points that symmetry leaves distinct, and misses further points near the edges by about 1 meV. The crystal's lattice planes lie up to 11.3 Å apart, so each k-point near a band edge was put on a line of 16 across the zone, at right angles to those planes. As a check, the sums were repeated with lines of half as many, and with a Fourier series that is smoother from one line to the next, each time with other random shifts. That changes the given tables of Seebeck coefficients and conductivities by 1% or less, with a coefficient's size taken as at least 86 μV/K and at most 500.", "The remaining notes are on the crystal's structure and ground state.", "The ground state's band edges weren't searched for again with spin–orbit coupling, so its gap with that may be too wide."]}, "run_times": {"this_property": ["r²SCAN single point, 2 runs (32 atoms): 33 s (24 k-points) and 1.7 min (96 k-points) on 4 vCPUs (Intel Xeon 6975P-C).", "r²SCAN single point with band energies, 3 runs (32 atoms, 24 k-points): from 38 s (bands at 15 k-points) to 1.9 min (bands at 50 k-points) on 4 vCPUs, summing to 4.2 min.", "r²SCAN+SOC single point with band energies, 18 runs (32 atoms, 24 k-points): from 48 s (bands at 4 k-points) to 6.3 min (bands at 49 k-points) on 16 vCPUs, summing to 50 min.", "Gaussian-process model of a hybrid's correction to the bands, 3 runs: 1 to 2 s each on 4 vCPUs (AMD EPYC), summing to 4 s.", "HSE06+SOC single point with band energies, 5 runs (32 atoms, 6 k-points, bands at 6 k-points, light settings): 4.3 to 5.8 min each on 32 vCPUs (AMD EPYC), summing to 25 min.", "BoltzTraP2, band interpolation and Boltzmann transport, 3 runs (32 atoms, 40 bands): from 22 s (345 irreducible k-points) to 42 s (648 irreducible k-points) on 4 vCPUs (AMD EPYC), summing to 91 s.", "BoltzTraP2, band interpolation and search for valleys (32 atoms, 40 bands, 167 irreducible k-points): 2 s on 4 vCPUs (AMD EPYC).", "Together these used 27 vCPU-hours."]}}